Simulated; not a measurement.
{"formula": "C16H18Cl2O2Sn", "space_group": "P-1", "property": "electric field gradients and quadrupole couplings", "method": {"name": "r²SCAN+rVV10", "program": "dft", "known_error": "In our tests on 74 crystals, 83 quadrupole couplings of various elements lay typically 10% from the measured ones, and within 25% four times in five, though small ones can be far off."}, "notes": ["The gradients are for atoms at rest. Vzz is the tensor's principal value of largest size. A coupling is the size of eQVzz/h, for the isotope's tabulated quadrupole moment Q (Stone, IAEA, INDC(NDS)-0833, 2021). A site's number counts its element's sites in the structure's order.", "Spin–orbit coupling is left out, which can move the gradients at and beside Sn. In our tests it moved some heavy elements' by next to nothing, and Bi's in Bi₂Se₃ by over half.", "Our tests had no ²H. Where water or a CH₃, NH₃ or NH₄ group turns, a measured coupling is an average, and can be far smaller.", "The remaining notes are on the crystal's structure and ground state.", "In a crystal of molecules, the gap in r²SCAN+rVV10 was typically 35 to 45% narrower than by G₀W₀ in our tests."], "caution": "Some of these results are doubtful; see the notes after them.", "values": {"sites": {"Sn": {"Vzz_1e21_V_per_m2": -40.5, "asymmetry": 0.27}, "H1": {"Vzz_1e21_V_per_m2": 2.92, "asymmetry": 0.06, "isotope": "2H", "quadrupole_coupling_size_MHz": 0.202, "highest_NQR_line_MHz": 0.154}, "H2": {"Vzz_1e21_V_per_m2": 2.94, "asymmetry": 0.09, "isotope": "2H", "quadrupole_coupling_size_MHz": 0.203, "highest_NQR_line_MHz": 0.156}, "H3": {"Vzz_1e21_V_per_m2": 2.87, "asymmetry": 0.05, "isotope": "2H", "quadrupole_coupling_size_MHz": 0.198, "highest_NQR_line_MHz": 0.151}, "H4": {"Vzz_1e21_V_per_m2": 2.65, "asymmetry": 0.09, "isotope": "2H", "quadrupole_coupling_size_MHz": 0.183, "highest_NQR_line_MHz": 0.141}, "H5": {"Vzz_1e21_V_per_m2": 2.9, "asymmetry": 0.06, "isotope": "2H", "quadrupole_coupling_size_MHz": 0.2, "highest_NQR_line_MHz": 0.153}, "H6": {"Vzz_1e21_V_per_m2": 2.94, "asymmetry": 0.08, "isotope": "2H", "quadrupole_coupling_size_MHz": 0.203, "highest_NQR_line_MHz": 0.156}, "H7": {"Vzz_1e21_V_per_m2": 2.83, "asymmetry": 0.04, "isotope": "2H", "quadrupole_coupling_size_MHz": 0.196, "highest_NQR_line_MHz": 0.149}, "H8": {"Vzz_1e21_V_per_m2": 2.91, "asymmetry": 0.08, "isotope": "2H", "quadrupole_coupling_size_MHz": 0.201, "highest_NQR_line_MHz": 0.155}, "H9": {"Vzz_1e21_V_per_m2": 2.63, "asymmetry": 0.08, "isotope": "2H", "quadrupole_coupling_size_MHz": 0.182, "highest_NQR_line_MHz": 0.14}, "H10": {"Vzz_1e21_V_per_m2": 2.72, "asymmetry": 0.04, "isotope": "2H", "quadrupole_coupling_size_MHz": 0.188, "highest_NQR_line_MHz": 0.143}, "H11": {"Vzz_1e21_V_per_m2": 2.88, "asymmetry": 0.07, "isotope": "2H", "quadrupole_coupling_size_MHz": 0.199, "highest_NQR_line_MHz": 0.152}, "H12": {"Vzz_1e21_V_per_m2": 2.7, "asymmetry": 0.09, "isotope": "2H", "quadrupole_coupling_size_MHz": 0.186, "highest_NQR_line_MHz": 0.144}, "H13": {"Vzz_1e21_V_per_m2": 2.8, "asymmetry": 0.1, "isotope": "2H", "quadrupole_coupling_size_MHz": 0.194, "highest_NQR_line_MHz": 0.15}, "H14": {"Vzz_1e21_V_per_m2": 2.84, "asymmetry": 0.05, "isotope": "2H", "quadrupole_coupling_size_MHz": 0.196, "highest_NQR_line_MHz": 0.149}, "H15": {"Vzz_1e21_V_per_m2": 2.68, "asymmetry": 0.09, "isotope": "2H", "quadrupole_coupling_size_MHz": 0.185, "highest_NQR_line_MHz": 0.143}, "H16": {"Vzz_1e21_V_per_m2": 2.8, "asymmetry": 0.1, "isotope": "2H", "quadrupole_coupling_size_MHz": 0.194, "highest_NQR_line_MHz": 0.15}, "H17": {"Vzz_1e21_V_per_m2": 2.84, "asymmetry": 0.08, "isotope": "2H", "quadrupole_coupling_size_MHz": 0.196, "highest_NQR_line_MHz": 0.151}, "H18": {"Vzz_1e21_V_per_m2": 2.73, "asymmetry": 0.03, "isotope": "2H", "quadrupole_coupling_size_MHz": 0.189, "highest_NQR_line_MHz": 0.143}, "C1": {"Vzz_1e21_V_per_m2": 2.67, "asymmetry": 0.2}, "C2": {"Vzz_1e21_V_per_m2": 2.05, "asymmetry": 0.26}, "C3": {"Vzz_1e21_V_per_m2": 3.0, "asymmetry": 0.12}, "C4": {"Vzz_1e21_V_per_m2": 2.67, "asymmetry": 0.09}, "C5": {"Vzz_1e21_V_per_m2": 2.16, "asymmetry": 0.28}, "C6": {"Vzz_1e21_V_per_m2": 2.66, "asymmetry": 0.06}, "C7": {"Vzz_1e21_V_per_m2": 2.73, "asymmetry": 0.22}, "C8": {"Vzz_1e21_V_per_m2": -3.55, "asymmetry": 0.5}, "C9": {"Vzz_1e21_V_per_m2": -0.76, "asymmetry": 0.93}, "C10": {"Vzz_1e21_V_per_m2": 4.89, "asymmetry": 0.01}, "C11": {"Vzz_1e21_V_per_m2": 1.86, "asymmetry": 0.69}, "C12": {"Vzz_1e21_V_per_m2": 4.92, "asymmetry": 0.06}, "C13": {"Vzz_1e21_V_per_m2": 0.86, "asymmetry": 0.76}, "C14": {"Vzz_1e21_V_per_m2": -3.52, "asymmetry": 0.49}, "C15": {"Vzz_1e21_V_per_m2": 2.54, "asymmetry": 0.27}, "C16": {"Vzz_1e21_V_per_m2": 2.07, "asymmetry": 0.56}, "O1": {"Vzz_1e21_V_per_m2": 16.5, "asymmetry": 0.82, "isotope": "17O", "quadrupole_coupling_size_MHz": 10.2, "highest_NQR_line_MHz": 2.78}, "O2": {"Vzz_1e21_V_per_m2": 16.7, "asymmetry": 0.8, "isotope": "17O", "quadrupole_coupling_size_MHz": 10.4, "highest_NQR_line_MHz": 2.83}, "Cl1": {"Vzz_1e21_V_per_m2": 16.5, "asymmetry": 0.06, "Vzz_axis": "towards a neighbouring Sn", "isotope": "35Cl", "quadrupole_coupling_size_MHz": 32.7, "highest_NQR_line_MHz": 16.4}, "Cl2": {"Vzz_1e21_V_per_m2": 16.0, "asymmetry": 0.11, "Vzz_axis": "towards a neighbouring Sn", "isotope": "35Cl", "quadrupole_coupling_size_MHz": 31.7, "highest_NQR_line_MHz": 15.9}}}, "structure": {"cell": {"a": 7.285, "b": 8.446, "c": 13.69, "alpha": 91.52, "beta": 83.14, "gamma": 82.02}, "sites": [["Sn", "2i", 0.2474, 0.2561, 0.2428], ["H", "2i", -0.0318, 0.1736, 0.9128], ["H", "2i", 0.0761, 0.8811, 0.9015], ["H", "2i", 0.1614, 0.1312, 0.703], ["H", "2i", 0.1605, 0.8817, 0.3997], ["H", "2i", 0.1836, 0.4212, 0.69], ["H", "2i", 0.1944, 0.3634, 0.9008], ["H", "2i", 0.21, 0.9639, 0.1671], ["H", "2i", 0.2329, 0.9508, 0.5559], ["H", "2i", 0.2289, 0.6383, 0.8311], ["H", "2i", 0.2541, 0.1018, 0.0736], ["H", "2i", 0.2899, 0.5256, 0.5289], ["H", "2i", 0.2427, 0.6471, 0.9609], ["H", "2i", 0.347, 0.8337, 0.3011], ["H", "2i", 0.3722, 0.4849, 0.3503], ["H", "2i", 0.3951, 0.8162, 0.4248], ["H", "2i", 0.4165, 0.5207, 0.8813], ["H", "2i", 0.463, 0.7371, 0.1252], ["H", "2i", 0.4605, 0.691, 0.6723], ["C", "2i", 0.1164, 0.1291, 0.9022], ["C", "2i", 0.176, 0.9648, 0.896], ["C", "2i", 0.2065, 0.1788, 0.6327], ["C", "2i", 0.2207, 0.3404, 0.6257], ["C", "2i", 0.2486, 0.0756, 0.5496], ["C", "2i", 0.2446, 0.2365, 0.8949], ["C", "2i", 0.2807, 0.399, 0.535], ["C", "2i", 0.309, 0.1356, 0.46], ["C", "2i", 0.2993, 0.0512, 0.141], ["C", "2i", 0.3087, 0.8839, 0.3759], ["C", "2i", 0.3288, 0.2978, 0.4511], ["C", "2i", 0.3229, 0.6334, 0.8877], ["C", "2i", 0.3928, 0.3548, 0.3528], ["C", "2i", 0.3662, 0.9108, 0.8826], ["C", "2i", 0.4351, 0.18, 0.8803], ["C", "2i", 0.5008, 0.9835, 0.1262], ["O", "2i", 0.3478, 0.0455, 0.3731], ["O", "2i", 0.4431, 0.7531, 0.8752], ["Cl", "2i", 0.0605, 0.7634, 0.676], ["Cl", "2i", 0.1583, 0.4819, 0.145]], "relaxed_in": "r²SCAN+rVV10", "starting_structure": "a measured one from the Crystallography Open Database"}, "ground_state": {"method": "r²SCAN+rVV10", "program": "dft", "energy_above_hull_meV_per_atom": 177, "magnetic_order": "none"}, "notes_on_the_results": {"notes": ["By Löwdin's projections, Cl1's p orbital along the axis of Vzz holds 1.64 electrons, and the two across it 1.94 each on average; Cl2's p orbital along the axis of Vzz holds 1.64 electrons, and the two across it 1.94 each on average. These counts move charge from anions to cations, so they compare only between sites with like neighbours, and to about 0.03 electron. In our tests such counts followed large changes of a gradient, but not always those of about 10%.", "Where the asymmetry is near 1, Vzz's sign and axis say little.", "The remaining notes are on the crystal's structure and ground state.", "Its volume ends 6% smaller than in the measured structure from which it began. The calculation leaves out thermal and zero-point expansion."]}, "run_times": {"this_property": ["r²SCAN+rVV10 single point with electric field gradients (78 atoms, 60 k-points): 30 s on 16 vCPUs (AMD EPYC).", "r²SCAN+rVV10 single point (78 atoms, 60 k-points): 75 s on 16 vCPUs (Intel Xeon).", "Together these used 28 vCPU-minutes."]}}